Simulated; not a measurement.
{"formula": "ScCu2Ga", "space_group": "Fm-3m", "property": "vacancy", "of": {"defect": "Cu vacancy", "charge": 0}, "method": {"name": "r²SCAN supercell, relaxed in a fixed cell", "program": "dft", "known_error": "In 25 pure metals the vacancy's energy was 0.3 eV from the measured one on average and up to 1.1 eV off; no alloy or metallic compound was checked, and of magnetic compounds only two oxides, whose O vacancies were 0.3 and 0.9 eV too high."}, "notes": ["It is in a supercell of 64 atoms that repeats every 10.6 Å."], "caution": "Some of these results are doubtful; see the notes after them.", "values": {"formation_energy_with_its_atom_put_in_its_element_eV": 0.19, "the_same_with_no_atom_moved_eV": 0.61, "element_as": "fcc Cu (space group Fm-3m)", "change_of_net_moment_muB": 0.0}, "structure": {"cell": {"a": 6.132}, "sites": [["Sc", "4a", 0, 0, 0], ["Cu", "8c", 0.25, 0.25, 0.25], ["Ga", "4b", 0.5, 0.5, 0.5]], "relaxed_in": "r²SCAN", "starting_structure": "a measured one from the Crystallography Open Database"}, "ground_state": {"method": "r²SCAN", "program": "dft", "energy_above_hull_meV_per_atom": 21, "magnetic_order": "none"}, "notes_on_the_results": {"notes": ["The energy with no atom moved is rough, since it adds the gain by relaxing as found on the relaxation's coarser k-points.", "Relaxing moves the nearest atoms: 4 Sc by 0.27 Å inwards; 4 Ga by 0.12 Å outwards; 6 Cu by 0.08 Å outwards.", "The final run's finer k-points raised the vacancy's energy by 0.12 eV, which is included. A learned potential (PET-OMat) gave DFT its first guess, and found no other low minimum by pushing the atoms around this vacancy.", "The crystal lies above a mixture that has elemental Cu, so Cu's chemical potential in it may be above the element's, which would raise the energy by as much."]}, "run_times": {"this_property": ["The learned potential PET-OMat, relaxations of a supercell with a vacancy (63 atoms, 1 defect position): 24 s on 16 vCPUs (AMD EPYC).", "r²SCAN relaxation in a fixed cell, 2 runs (3×3×3 k-mesh, 4 steps): 25 s (63 atoms) and 30 s (64 atoms) on 16 vCPUs (AMD EPYC).", "r²SCAN single point, 4 runs (63 atoms): from 17 s (3×3×3 k-mesh) to 76 s (6×6×6 k-mesh) on 16 vCPUs (AMD EPYC), summing to 2.9 min.", "r²SCAN single point, 2 runs (4 atoms): 3 s (432 k-points) and 7 s (3,456 k-points) on 4 vCPUs.", "Together these used 68 vCPU-minutes.", "Its runs, timed or not, include those on the perfect crystal, but not any shared ones behind its element's energy."]}}